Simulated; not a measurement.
{"formula": "Y2(CN2)NI", "space_group": "Cmmm", "property": "relaxed structure and formation energy", "method": {"name": "r²SCAN", "program": "dft", "known_error": "On compounds other than oxides and halides in our tests, it missed measured formation enthalpies by 0.06 eV per atom and volumes by 1.6% on average. Its competing phases and elements may have used any of our builds. Put on one zero, their energies agreed within 0.13 meV per atom in nine of ten, but about one magnetic run in fifty ended in another state."}, "notes": ["A learned potential took the relaxation's first steps, and DFT finished it. No distortion of lower symmetry was looked for, except any that an order of spins or orbitals brings, so the crystal may be unstable against one.", "The values with spin–orbit coupling rest on a further run, with no atom moved. All the others leave it out.", "The hull is built from a list of measured and predicted phases of these elements, in the same method. Most of those were relaxed by a learned potential and then loosely by DFT, which in a few left the potential's cell as it was.", "In our tests the cohesive energies of 22 transition metals missed by 0.4 eV per atom on average, and a compound carries its elements' errors in proportion.", "A label such as Y1 counts that element's sites, in the structure's order.", "Our list of phases has no other structure of this formula, so none was compared.", "The gap in r²SCAN is typically 20 to 30% too narrow, by our tests."], "structure": {"cell": {"a": 9.369, "b": 13.372, "c": 3.804}, "sites": [["Y", "4g", 0.2278, 0, 0], ["Y", "4j", 0, 0.3702, 0.5], ["C", "4e", 0.25, 0.25, 0], ["N", "4h", 0.3487, 0, 0.5], ["N", "8p", 0.1708, 0.3234, 0], ["I", "4j", 0, 0.1307, 0.5]], "relaxed_in": "r²SCAN", "before_relaxation": {"source": "a guess, made by putting other elements into a structure that a learned potential had relaxed, and scaling its cell", "space_group": "Cmmm", "cell": {"a": 9.483, "b": 13.404, "c": 3.808}, "sites": [["Y", "4g", 0.2223, 0, 0], ["Y", "4j", 0, 0.3687, 0.5], ["C", "4e", 0.25, 0.25, 0], ["N", "4h", 0.3471, 0, 0.5], ["N", "8p", 0.168, 0.3237, 0], ["I", "4j", 0, 0.125, 0.5]]}}, "values": {"formation_energy_eV_per_atom": -1.359, "energy_above_hull_meV_per_atom": 5, "cohesive_energy_eV_per_atom": 5.86, "band_gap_eV": 2.06, "gap_is_direct": false, "least_direct_gap_eV": 2.71, "density_g_per_cm3": 5.0, "volume_Å3_per_atom": 17.02, "magnetic_order": "none", "formation_energy_with_spin_orbit_eV_per_atom": -1.355, "band_gap_with_spin_orbit_eV": 2.06, "least_direct_gap_with_spin_orbit_eV": 2.71, "dimensions_of_bonding": 3, "is_polar": false, "nearest_neighbours_Å": {"C–N": 1.23, "Y–N": 2.21, "Y–I": 3.2}, "neighbours": {"Y1": "4 N (2 at 2.21 and 2 at 2.55 Å, the nearest two 118° apart) and 4 I at 3.35 Å [YN₄I₄ square antiprism]", "Y2": "6 N (2 at 2.24 and 4 at 2.56 Å, the nearest two 78° apart) and 1 I at 3.20 Å", "C": "2 N at 1.23 Å (180° apart)", "N1": "4 Y (2 at 2.21 and 2 at 2.24 Å)", "N2": "1 C at 1.23 Å and 3 Y (1 at 2.55 and 2 at 2.56 Å)", "I": "5 Y (1 at 3.20 and 4 at 3.35 Å) and 1 I at 3.50 Å"}, "shortest_distances_of_other_pairs_Å": {"Y–C": 3.35, "Y–Y": 3.47}, "lowest_mixture_of_other_formulas": [{"formula": "Y2(CN2)3", "space_group": "C2/m", "share_of_atoms": 0.524, "formation_energy_eV_per_atom": -0.935, "structure_is_by_analogy": true}, {"formula": "YN", "space_group": "Fm-3m", "share_of_atoms": 0.286, "formation_energy_eV_per_atom": -1.959, "structure_is_from": "the Materials Project"}, {"formula": "YI3", "space_group": "R-3", "share_of_atoms": 0.191, "formation_energy_eV_per_atom": -1.65, "structure_is_from": "the Materials Project"}], "energy_above_that_mixture_meV_per_atom": 5}, "notes_on_the_results": {"notes": ["Through its 4 N and 4 I, Y1 shares faces with 3 Y, edges with 6 Y, and corners with 4 Y. Through its 6 N and 1 I, Y2 shares edges with 7 Y, and corners with 4 Y. That count leaves out C.", "The formation energy is relative to hcp Y (ferromagnetic in r²SCAN, unlike the real metal; the moments lower that metal by about 40 meV per Y atom), graphite, N₂ molecules and solid I₂.", "No moments survive from a start with parallel spins.", "The band gap is indirect, from the zone-boundary point k = (0, 0, 0.5) to the zone-boundary point k = (0, 1, 0). The least direct gap lies at a point near k = (0, 0, 0.38). Here k is in the reciprocal axes of the conventional cell."]}, "run_times": {"relaxation_and_ground_state": ["The learned potential PET-MAD, first guess at the structure, which DFT may not use (14 atoms): 13 s on 4 vCPUs (Intel Xeon).", "r²SCAN single point, 3 runs (14 atoms): from 9 s (32 k-points) to 25 s (40 k-points, spin-polarised) on 4 vCPUs (Intel Xeon), summing to 51 s.", "r²SCAN relaxation (14 atoms, 40 k-points, 5 steps): 24 s on 4 vCPUs (Intel Xeon).", "r²SCAN single point with band energies (14 atoms, 40 k-points, bands at 71 k-points): 10 s on 16 vCPUs (Intel Xeon).", "r²SCAN single point with band energies, 2 runs (14 atoms, 40 k-points): 9 s (bands at 10 k-points) and 13 s (bands at 30 k-points) on 4 vCPUs (Intel Xeon).", "r²SCAN+SOC single point with band energies (14 atoms, 32 k-points, bands at 11 k-points): 13 s on 16 vCPUs (Intel Xeon).", "Together these used 13 vCPU-minutes."]}}